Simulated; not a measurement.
{"material": "amorphous Al₆₁Mg₁₇B₁₄Si₈ oxynitride with 12% N", "nominal_atomic_percent": {"Al": 25.71, "B": 5.9, "Mg": 7.17, "N": 6.94, "O": 50.91, "Si": 3.37}, "how_its_cells_were_made": "The learned potential PET-MAD-S 1.6 cooled 6 melts of about 101 atoms (starting temperature 3100 to 3900 K) at 85 to 110 K/ps, with its pressure corrected to DFT's, to 45% of their starting temperature, and then to 300 K in a few ps. VASP, in r²SCAN+rVV10 without spin, then relaxed each glass's atoms and volume at 0 K. Springs kept the hot anions from pairing. So fast a quench leaves more disorder than a real glass has, and the composition may really crystallise or unmix.", "cell": "Number 1 of 6. One cell's values scatter about the glass's.", "atoms_in_the_cell": {"Al": 25, "B": 6, "Mg": 7, "N": 7, "O": 49, "Si": 3}, "structure": {"method": "A learned potential's quench, last relaxed in r²SCAN+rVV10 by our DFT code.", "cubic_cell_side_angstrom": 10.223, "positions_angstrom": {"Al": [[8.32, 1.69, 3.65], [2.35, 7.43, 4.47], [6.14, 8.16, 6.27], [1.62, 8.44, 0.24], [3.48, 6.38, 7.06], [6.39, 6.39, 8.26], [9.12, 8.57, 1.39], [5.4, 2.37, 0.23], [1.12, 7.95, 7.57], [1.29, 10.08, 5.69], [9.2, 7.94, 5.55], [5.59, 4.59, 2.74], [6.58, 2.25, 7.76], [7.24, 9.18, 3.69], [0.59, 5.37, 5.98], [3.02, 4.12, 4.79], [9.53, 2.17, 9.32], [8.6, 7.62, 8.69], [10.08, 6.05, 3.14], [8.57, 3.96, 1.49], [8.67, 4.51, 8.25], [5.7, 0.94, 5.52], [3.96, 9.69, 3.92], [0.62, 3.13, 3.51], [3.78, 3.4, 8.0]], "B": [[5.04, 7.39, 2.91], [4.21, 0.0, 0.84], [7.94, 1.39, 0.83], [5.2, 5.64, 5.46], [2.69, 2.01, 6.54], [1.72, 3.14, 0.93]], "Mg": [[6.62, 9.71, 9.24], [2.93, 5.65, 1.98], [0.36, 9.99, 3.14], [7.21, 6.51, 0.82], [3.7, 9.86, 8.15], [3.83, 2.14, 2.57], [1.34, 5.29, 9.18]], "N": [[2.91, 1.73, 7.96], [1.25, 4.15, 4.84], [4.76, 9.32, 10.06], [7.94, 5.97, 9.08], [6.04, 4.94, 4.58], [5.42, 6.46, 6.67], [1.82, 6.86, 6.24]], "O": [[1.8, 2.57, 2.18], [10.06, 1.56, 3.65], [9.91, 4.36, 2.56], [5.36, 3.12, 8.8], [6.27, 2.65, 6.06], [1.89, 9.46, 7.17], [9.02, 6.94, 2.01], [7.73, 4.71, 6.71], [7.99, 2.24, 1.94], [3.74, 4.1, 3.21], [3.12, 5.0, 8.17], [1.3, 2.33, 10.07], [9.07, 0.95, 0.27], [8.17, 8.55, 10.14], [8.17, 3.24, 4.42], [3.61, 7.76, 8.29], [0.83, 7.37, 9.25], [4.9, 6.22, 2.23], [8.53, 9.66, 2.63], [3.55, 3.1, 6.21], [6.13, 8.2, 2.74], [2.03, 4.44, 0.64], [3.86, 9.98, 2.14], [1.57, 6.6, 3.13], [5.44, 6.62, 9.77], [4.41, 1.17, 4.28], [10.06, 9.35, 5.02], [2.99, 7.35, 0.61], [1.89, 1.47, 5.63], [9.56, 7.98, 7.27], [9.29, 3.79, 10.09], [7.18, 4.9, 1.85], [8.18, 2.68, 8.24], [3.79, 5.62, 5.33], [0.23, 1.18, 8.2], [5.09, 9.37, 5.53], [9.66, 6.36, 4.88], [4.02, 1.35, 0.47], [7.1, 0.6, 4.39], [5.35, 3.16, 1.7], [5.95, 0.63, 7.49], [6.75, 1.22, 0.14], [4.04, 7.8, 3.77], [0.59, 8.97, 1.49], [2.08, 9.96, 9.66], [0.11, 4.88, 7.65], [6.91, 8.2, 7.89], [7.51, 8.19, 5.14], [2.23, 9.3, 4.34]], "Si": [[1.64, 1.13, 8.96], [4.25, 7.72, 9.83], [7.15, 3.96, 5.41]]}}, "density": {"method": "The volume that VASP's r²SCAN+rVV10 gave after the learned potential's quench.", "known_error": "It was 4% from the measured density (root mean square) in 45 oxide glasses and dense films.", "g_per_cm3": 2.92}, "thermal_conductivity": {"method": "Calculated by the harmonic theory of Allen and Feldman, in r²SCAN+rVV10 without spin, by our plane-wave PAW DFT code. That relaxed the cell's atoms again at its volume, to 0.003 eV/Å, and found its force constants by perturbation theory, at 500 eV and Γ. They were interpolated to 4×4×4 wavevectors, with the long-ranged forces of the Born charges. A mode's diffusivity sums its couplings to the others by the heat flux, and we gave that sum's delta function a Gaussian's standard deviation of 1.6 meV, which is four spacings of the lower half of the modes. The modes have Bose–Einstein statistics, and the structure is frozen at every temperature. Anharmonicity, the long free paths of sound waves, any electrons' heat and a film's interfaces are left out.", "known_error": "It usually reads low, and it failed its check on films. For about 55 bulk oxide glasses at room temperature, it gave a median 0.8 of the measured value, and 0.65 to 1.1 for eight in ten. About a quarter of those were measured as diffusivities, which we multiplied by our own heat capacities. For 19 oxide and nitride films the median was 0.8 too, but that range was 0.5 to 1.6, and it predicted the changes between one laboratory's films no better than assuming none. In–Zn and In–Ga–Zn oxides read 0.45 to 0.75, and no oxide of Hf or Zr could be checked. Other temperatures are nearly unchecked, and the cold values can be much lower still, as Si₃N₄'s was at 100 K.", "at_300_k_w_per_m_k": 1.26, "along_x_y_and_z_at_300_k_w_per_m_k": [1.24, 1.19, 1.33], "by_temperature_w_per_m_k": {"100 K": 0.525, "150 K": 0.806, "200 K": 1.01, "250 K": 1.15, "300 K": 1.26, "400 K": 1.39, "500 K": 1.47, "600 K": 1.51}}, "dielectric_response": {"method": "Perturbation theory in r²SCAN+rVV10 by our DFT code, on a shifted 2×2×2 mesh, with the ions' part from the harmonic modes at Γ. One soft mode can dominate that part in a cell.", "known_error": "These weren't themselves checked against measurements. In 356 oxide cells both constants were a median 2% above those of a method in VASP, whose static constant erred by about 25% against measured oxides. That one was 1.6 to 1.8 times too high for five of nine films with much La or Zr, and only 0.4 to 0.6 of the four highest measured constants, those of Nb₂O₅, SrTa₂O₆, LaLuO₃ and a bismuth borate.", "electronic_dielectric_constant": 2.87, "static_dielectric_constant": 8.51, "mean_born_charges_e": {"Al": 2.68, "B": 2.08, "Mg": 2.09, "N": -2.06, "O": -1.82, "Si": 3.14}}, "run_times": ["r²SCAN+rVV10 relaxation, perturbation theory with a field and Allen–Feldman sums in our DFT code (97 atoms): 308 s on 16 vCPUs (AMD EPYC)."]}